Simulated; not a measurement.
{"formula": "C4H16I4N2O2Pb", "space_group": "P2_1/c", "property": "electric field gradients and quadrupole couplings", "method": {"name": "r²SCAN+rVV10", "program": "dft", "known_error": "In our tests on 74 crystals, 83 quadrupole couplings of various elements lay typically 10% from the measured ones, and within 25% four times in five, though small ones can be far off."}, "notes": ["The gradients are for atoms at rest. Vzz is the tensor's principal value of largest size. A coupling is the size of eQVzz/h, for the isotope's tabulated quadrupole moment Q (Stone, IAEA, INDC(NDS)-0833, 2021). A site's number counts its element's sites in the structure's order.", "Spin–orbit coupling is left out, which can move the gradients at and beside Pb and I. In our tests it moved some heavy elements' by next to nothing, and Bi's in Bi₂Se₃ by over half.", "We haven't compared a gradient at Pb with measurement, so the known error doesn't cover it.", "Our tests had no ²H, and no ¹⁴N in a molecule. Where water or a CH₃, NH₃ or NH₄ group turns, a measured coupling is an average, and can be far smaller.", "The remaining notes are on the crystal's structure and ground state.", "The gap in r²SCAN+rVV10 is typically 20 to 30% too narrow, by our tests.", "With spin–orbit coupling a gap in r²SCAN+rVV10 is usually too narrow, so it needn't be nearer the real one than the gap without."], "caution": "Some of these results are doubtful; see the notes after them.", "structure": {"cell": {"a": 10.097, "b": 8.972, "c": 8.88, "beta": 100.34}, "sites": [["N", "4e", 0.2829, 0.0763, 0.4768], ["H", "4e", 0.2064, 0.0097, 0.4215], ["H", "4e", 0.2507, 0.1854, 0.4734], ["H", "4e", 0.2497, 0.0579, 0.7033], ["H", "4e", 0.2617, 0.6973, 0.1034], ["H", "4e", 0.3624, 0.0737, 0.4187], ["H", "4e", 0.3881, 0.6671, 0.2667], ["H", "4e", 0.4189, 0.0928, 0.6832], ["H", "4e", 0.4555, 0.7241, 0.5426], ["Pb", "2a", 0, 0, 0], ["C", "4e", 0.3283, 0.029, 0.639], ["C", "4e", 0.3543, 0.6359, 0.1468], ["O", "4e", 0.4543, 0.6685, 0.0565], ["I", "4e", 0.0237, 0.6998, 0.8058], ["I", "4e", 0.3188, 0.0415, 0.0733]], "relaxed_in": "r²SCAN+rVV10", "starting_structure": "a measured one from the Crystallography Open Database"}, "values": {"sites": {"N": {"Vzz_1e21_V_per_m2": 1.44, "asymmetry": 0.58, "isotope": "14N", "quadrupole_coupling_size_MHz": 0.71, "highest_NQR_line_MHz": 0.635}, "H1": {"Vzz_1e21_V_per_m2": 2.98, "asymmetry": 0.03, "isotope": "2H", "quadrupole_coupling_size_MHz": 0.206, "highest_NQR_line_MHz": 0.156}, "H2": {"Vzz_1e21_V_per_m2": 2.98, "asymmetry": 0.02, "isotope": "2H", "quadrupole_coupling_size_MHz": 0.206, "highest_NQR_line_MHz": 0.155}, "H3": {"Vzz_1e21_V_per_m2": 2.66, "asymmetry": 0.07, "isotope": "2H", "quadrupole_coupling_size_MHz": 0.184, "highest_NQR_line_MHz": 0.141}, "H4": {"Vzz_1e21_V_per_m2": 2.61, "asymmetry": 0.06, "isotope": "2H", "quadrupole_coupling_size_MHz": 0.181, "highest_NQR_line_MHz": 0.138}, "H5": {"Vzz_1e21_V_per_m2": 2.88, "asymmetry": 0.03, "isotope": "2H", "quadrupole_coupling_size_MHz": 0.199, "highest_NQR_line_MHz": 0.151}, "H6": {"Vzz_1e21_V_per_m2": 2.65, "asymmetry": 0.07, "isotope": "2H", "quadrupole_coupling_size_MHz": 0.183, "highest_NQR_line_MHz": 0.141}, "H7": {"Vzz_1e21_V_per_m2": 2.69, "asymmetry": 0.07, "isotope": "2H", "quadrupole_coupling_size_MHz": 0.186, "highest_NQR_line_MHz": 0.143}, "H8": {"Vzz_1e21_V_per_m2": 3.96, "asymmetry": 0.14, "isotope": "2H", "quadrupole_coupling_size_MHz": 0.274, "highest_NQR_line_MHz": 0.214}, "Pb": {"Vzz_1e21_V_per_m2": -13.2, "asymmetry": 0.17}, "C1": {"Vzz_1e21_V_per_m2": 4.23, "asymmetry": 0.16}, "C2": {"Vzz_1e21_V_per_m2": 3.93, "asymmetry": 0.28}, "O": {"Vzz_1e21_V_per_m2": -17.3, "asymmetry": 0.83, "isotope": "17O", "quadrupole_coupling_size_MHz": 10.7, "highest_NQR_line_MHz": 2.9}, "I1": {"Vzz_1e21_V_per_m2": 30.8, "asymmetry": 0.34, "Vzz_axis": "at 70° to the line to its nearest atom, an H", "isotope": "127I", "quadrupole_coupling_size_MHz": 512, "highest_NQR_line_MHz": 150}, "I2": {"Vzz_1e21_V_per_m2": 16.9, "asymmetry": 0.43, "Vzz_axis": "at 74° to the line to its nearest atom, an H", "isotope": "127I", "quadrupole_coupling_size_MHz": 282, "highest_NQR_line_MHz": 81.7}}}, "ground_state": {"method": "r²SCAN+rVV10", "program": "dft", "energy_above_hull_meV_per_atom": 86, "magnetic_order": "none"}, "notes_on_the_results": {"notes": ["By Löwdin's projections, I1's p orbital along the axis of Vzz holds 1.63 electrons, and the two across it 1.91 each on average; I2's p orbital along the axis of Vzz holds 1.74 electrons, and the two across it 1.90 each on average. These counts move charge from anions to cations, so they compare only between sites with like neighbours, and to about 0.03 electron. In our tests such counts followed large changes of a gradient, but not always those of about 10%.", "Where the asymmetry is near 1, Vzz's sign and axis say little.", "The remaining notes are on the crystal's structure and ground state.", "The ground state's band edges weren't searched for again with spin–orbit coupling, so its gap with that may be too wide."]}, "run_times": {"this_property": ["r²SCAN+rVV10 single point with electric field gradients (58 atoms, 54 k-points): 22 s on 16 vCPUs (AMD EPYC).", "r²SCAN+rVV10 single point (58 atoms, 54 k-points): 45 s on 16 vCPUs (AMD EPYC).", "Together these used 18 vCPU-minutes."]}}